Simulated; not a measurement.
{"formula": "Pb2Np3S8", "space_group": "C2/m", "property": "a calculation that gave no result", "of": {"calculation": "an absorption spectrum", "settings": {"gap": "HSE06", "wavelength": 589, "thickness": 500}}, "method": {"name": "an absorption spectrum, for the crystal as relaxed in r²SCAN+rVV10", "program": "dft"}, "notes": ["The remaining notes are on the crystal's structure and ground state.", "A partly filled 5f shell has several states in r²SCAN, and a calculation can end in one that is up to 0.1 eV per atom above the lowest, with another gap and another ranking of the magnetic orders.", "The ground state's moments on neptunium are the spins alone, without the orbital moments that spin–orbit coupling brings. The real moments on neptunium, and their order, may be quite different, or they may vanish.", "With moments on an open 5f shell, the gap in r²SCAN+rVV10 was typically one to two thirds of HSE06's in our tests, both without spin–orbit coupling, which may narrow them.", "r²SCAN+rVV10 can choose the wrong magnetic order, or give one to a crystal that really has none."], "structure": {"cell": {"a": 14.085, "b": 8.028, "c": 6.882, "beta": 109.22}, "sites": [["Pb", "4i", 0.2691, 0, 0.841], ["Np", "2a", 0, 0, 0], ["Np", "4h", 0, 0.2582, 0.5], ["S", "4i", 0.1071, 0, 0.4088], ["S", "4i", 0.3846, 0, 0.5536], ["S", "8j", 0.1139, 0.2294, 0.9004]], "relaxed_in": "r²SCAN+rVV10", "starting_structure": "a calculated one from the Alexandria database"}, "ground_state": {"method": "r²SCAN+rVV10", "program": "dft", "energy_above_hull_meV_per_atom": 95, "magnetic_order": "antiferromagnetic"}, "notes_on_the_results": {"notes": ["The electrons settled in another state when the spectrum was calculated."]}, "run_times": {"this_calculation": ["r²SCAN+rVV10 single point with independent-particle optics, with its SCF unconverged, 2 runs (26 atoms, 72 k-points, spin-polarised): 6.7 min (1 k-point for the optics, 112 empty bands) and 7.6 min (202 empty bands) on 16 vCPUs (AMD EPYC).", "r²SCAN+rVV10 single point with independent-particle optics (26 atoms, 72 k-points, 1 k-point for the optics, 112 empty bands, spin-polarised): 6.5 min on 16 vCPUs (AMD EPYC).", "Together these used 5.5 vCPU-hours."]}}